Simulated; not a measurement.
{"material": "amorphous SiO₂/largely crystalline HfO₂ with an oxide layer of 75% Sr and 25% La", "family": "dipole layers between amorphous silica and largely crystalline hafnia", "design": {"dopant": "La", "codopant": "Sr", "share": 75}, "added_cations_1e14_per_cm2": {"La": 1.81, "Sr": 5.44}, "method": "Learned potentials made this structure. NEP89 quenched the two films, and PET-MAD relaxed them, and then, with every mass set to 25 u, melted the middle of the stack at 5000 K, held it at 3200 K for 4.5 ps, cooled it to 1400 K in 9 ps and then to 100 K, and relaxed it. r²SCAN at 500 eV (PAW, Γ point, dipole correction) then relaxed it for up to 12 steps, towards 0.12 eV/Å. Atoms tagged 0 stayed where the potentials put them, and those tagged 2 moved as one body. The undoped stacks' and crystalline oxides' values were calculated beforehand in the DFT code, with the same PAW files. A threshold shift is the vacuum step of a blank, which is the same stack with a layer of HfO₂, less this stack's.", "check_against_measurements": "This method missed its check: for six elements, differences between mean shifts were 0.32 V off, where 0.25 was allowed and predicting no change gives 0.44. That supports a large change's direction, and not its size. The other quantities are unchecked. Measured with Sr alone, in other stacks: the most negative of five caps of unknown dose (Kirsch et al., Applied Physics Letters, 2008), whose shifts were 0.25 to 0.6 V in size (Sivasubramani et al., VLSI Symposium 2007).", "limits": "There is no silicon channel, gate metal or fixed charge, and the layer was put at the interface by hand. The potentials have no explicit long-range electrostatics. PET-MAD's energies favour large dipoles more than r²SCAN's do, so it probably exaggerates differences between layers. The slab's free faces can set its gap. The melt's height is fixed by an assumed volume for each oxide, which the added thickness mostly repeats.", "note": "This is one small glass. Its step scatters from glass to glass by 0.6 to 1.2 V, depending on the layer, so only the mean of many is a prediction. A state's shares are as the DFT code divides it among the atoms, and another division would give other shares.", "zero_of_the_shifts": "The blank only adds HfO₂ to HfO₂, which should shift nothing, yet its vacuum step lies 0.26 ± 0.05 V from that of the stack with no layer, for an unknown cause. So the zero of these shifts is unsure by about that much, and those from the blank were mostly more negative than the measured ones.", "threshold_shift_of_all_cells_V": {"mean": -1.017, "standard_error": 0.077, "cells": 128, "mean_from_the_stack_with_no_layer": -0.752}, "r2SCAN": {"vacuum_step_hafnia_less_silica_eV": -1.207, "slab_gap_eV": 3.303, "highest_filled_state_shares": {"O": 0.94, "Si": 0.02, "Hf": 0.0, "Sr": 0.03, "La": 0.01}, "lowest_empty_state_shares": {"O": 0.39, "Si": 0.0, "Hf": 0.61, "Sr": 0.0, "La": 0.0}, "threshold_shift_V": -0.468, "largest_force_left_eV_per_angstrom": 0.101, "dopants": {"La": {"effective_coordination_number": 6.18, "oxygen_bond_angstrom": 2.44, "share_of_its_oxygens_on_Si": 0.57, "share_of_its_oxygens_on_Hf": 0.57}, "Sr": {"effective_coordination_number": 4.75, "oxygen_bond_angstrom": 2.524, "share_of_its_oxygens_on_Si": 0.74, "share_of_its_oxygens_on_Hf": 0.39}}, "Si_O_Si_bridges": 39, "oxygens_on_one_Si": 18, "O_O_bonds": 0}, "structure_from_the_learned_potentials": {"cell_angstrom": [10.5, 10.5, 29.0], "elements": "O O O Si O O O Si Si Si O O O O Si O O O O O O O O O O Si Si O O O Si Si O Si O O Si O O O Si Si Si O Si O O Si O O O O O O O O Si O Si O O Si Si O Si O Si Si O Si O O O Hf O O Hf O O Hf O O O Hf O O Hf Hf Hf O O Hf Hf O O O Hf Hf O O O O O O O Hf O Hf Hf Hf O O O O O O O Hf O O Hf O O Hf O Hf O O O Hf Hf O Hf O O O O O O O O Hf Hf O O Sr O O O Sr La O Sr O Sr O La Sr O O Sr", "tags": "10011101101011011000001010011010111000100000101001110010001011000011011122122111111212222111221121222212211112121222111122112111111121211222212111111111111111111", "positions_angstrom": [[6.573, 1.391, 11.152], [8.244, 7.063, 5.012], [1.873, 1.411, 6.832], [1.84, 3.542, 11.283], [2.899, 6.182, 12.75], [2.382, 6.459, 10.043], [1.326, 9.439, 7.101], [6.512, 4.856, 10.513], [10.011, 2.712, 9.491], [7.905, 9.722, 8.308], [7.667, 3.919, 11.255], [9.821, 8.393, 6.291], [4.663, 10.393, 10.372], [0.938, 4.908, 11.494], [4.308, 3.884, 6.221], [2.387, 3.078, 12.704], [5.539, 3.708, 9.964], [9.495, 9.501, 8.638], [7.973, 9.884, 5.097], [5.726, 4.216, 5.498], [7.394, 2.097, 5.365], [3.8, 10.243, 7.326], [0.597, 7.418, 11.939], [7.485, 3.846, 7.414], [7.345, 5.656, 9.31], [7.238, 3.66, 5.801], [0.405, 1.994, 6.581], [0.858, 2.594, 10.36], [6.093, 6.026, 11.472], [1.698, 5.361, 7.568], [7.745, 7.244, 15.436], [2.68, 9.256, 7.948], [3.034, 3.874, 10.225], [3.224, 9.904, 10.944], [9.009, 1.829, 10.481], [7.784, 0.582, 7.427], [1.443, 4.853, 6.037], [3.001, 4.612, 5.526], [9.01, 4.425, 13.919], [8.394, 4.509, 5.023], [8.338, 4.94, 8.272], [3.43, 1.327, 7.221], [1.965, 6.646, 8.507], [0.536, 7.417, 8.564], [6.176, 10.327, 10.911], [4.382, 4.26, 7.825], [9.448, 4.212, 9.238], [0.031, 8.687, 7.693], [7.431, 8.528, 7.269], [2.351, 9.593, 9.523], [9.076, 6.43, 15.931], [7.667, 7.369, 13.838], [0.649, 3.451, 5.944], [0.347, 5.81, 5.234], [7.125, 9.769, 9.678], [4.195, 2.248, 6.134], [9.213, 5.822, 5.549], [9.158, 5.789, 7.176], [7.637, 3.504, 14.125], [9.852, 1.128, 5.701], [3.902, 6.71, 17.615], [3.675, 8.053, 16.629], [8.248, 0.815, 5.873], [3.086, 7.684, 7.888], [8.273, 8.459, 5.854], [10.147, 2.132, 7.976], [1.792, 6.345, 11.58], [4.155, 3.409, 9.194], [3.798, 1.894, 8.693], [7.812, 2.315, 11.515], [2.284, 0.434, 11.725], [4.831, 2.369, 15.729], [9.242, 1.047, 21.712], [5.319, 9.883, 22.413], [4.541, 9.08, 17.533], [4.045, 2.741, 23.61], [5.518, 6.204, 22.1], [7.347, 6.958, 21.069], [9.577, 7.999, 21.237], [3.887, 4.389, 19.52], [8.015, 9.678, 19.264], [1.219, 5.705, 15.561], [2.456, 6.449, 19.968], [2.938, 7.766, 23.356], [7.794, 2.69, 18.887], [1.15, 4.417, 21.917], [5.412, 2.671, 22.07], [7.872, 1.004, 23.248], [0.481, 6.413, 21.9], [3.443, 8.642, 11.91], [10.256, 8.141, 18.346], [1.084, 9.728, 18.208], [2.698, 4.42, 23.219], [3.499, 9.721, 23.805], [9.052, 3.84, 21.444], [0.003, 10.343, 19.789], [0.08, 2.615, 22.177], [3.973, 0.636, 19.484], [6.118, 8.152, 22.902], [6.967, 5.991, 23.597], [3.904, 4.324, 21.574], [6.433, 4.389, 21.693], [7.771, 2.977, 15.675], [8.832, 9.525, 23.21], [1.244, 8.361, 22.447], [9.077, 4.146, 19.417], [7.919, 5.635, 18.609], [8.906, 0.972, 18.869], [6.09, 5.976, 17.863], [8.093, 7.625, 22.771], [6.42, 6.39, 15.983], [9.241, 2.674, 23.729], [3.929, 7.923, 15.073], [1.567, 2.75, 23.782], [1.669, 6.175, 23.661], [1.222, 0.758, 22.241], [5.1, 9.559, 20.222], [8.56, 7.504, 19.44], [2.074, 8.457, 16.843], [5.09, 6.057, 19.894], [10.33, 9.854, 21.648], [3.972, 7.794, 21.698], [10.184, 4.281, 17.642], [6.199, 2.428, 17.032], [6.256, 0.061, 23.988], [10.128, 4.633, 15.603], [2.576, 9.346, 19.538], [5.343, 4.112, 17.988], [6.612, 7.773, 18.594], [6.572, 9.626, 17.761], [1.056, 2.555, 17.712], [2.333, 3.992, 18.361], [8.004, 4.317, 23.095], [7.562, 8.763, 16.135], [6.535, 0.942, 21.683], [10.106, 5.916, 19.999], [4.513, 2.543, 19.983], [6.766, 2.756, 23.578], [9.397, 6.05, 23.107], [3.922, 0.944, 21.734], [4.123, 6.032, 23.619], [3.972, 7.857, 19.618], [2.798, 1.14, 23.381], [5.426, 0.869, 18.161], [6.264, 4.156, 13.727], [8.924, 0.396, 15.088], [7.676, 0.755, 17.167], [2.37, 1.036, 18.199], [0.775, 2.818, 15.747], [0.171, 9.886, 11.45], [5.225, 7.57, 12.955], [0.325, 10.099, 13.875], [3.944, 4.267, 14.249], [10.343, 0.722, 17.393], [8.888, 6.096, 12.168], [10.412, 2.503, 19.525], [1.18, 6.244, 18.023], [2.128, 1.145, 14.031], [8.096, 2.164, 13.129], [6.402, 9.425, 12.19], [1.528, 7.859, 14.239]]}, "structure_after_r2SCAN": {"cell_angstrom": [10.5, 10.5, 29.0], "elements": "O O O Si O O O Si Si Si O O O O Si O O O O O O O O O O Si Si O O O Si Si O Si O O Si O O O Si Si Si O Si O O Si O O O O O O O O Si O Si O O Si Si O Si O Si Si O Si O O O Hf O O Hf O O Hf O O O Hf O O Hf Hf Hf O O Hf Hf O O O Hf Hf O O O O O O O Hf O Hf Hf Hf O O O O O O O Hf O O Hf O O Hf O Hf O O O Hf Hf O Hf O O O O O O O O Hf Hf O O Sr O O O Sr La O Sr O Sr O La Sr O O Sr", "tags": "10011101101011011000001010011010111000100000101001110010001011000011011122122111111212222111221121222212211112121222111122112111111121211222212111111111111111111", "positions_angstrom": [[6.431, 1.446, 10.969], [8.244, 7.063, 5.012], [1.873, 1.411, 6.832], [1.755, 3.512, 11.258], [2.858, 6.143, 12.692], [2.418, 6.409, 10.011], [1.326, 9.439, 7.101], [6.459, 4.91, 10.47], [9.952, 2.7, 9.477], [7.905, 9.722, 8.308], [7.61, 3.93, 11.148], [9.821, 8.393, 6.291], [4.674, 10.26, 10.206], [0.881, 4.902, 11.432], [4.308, 3.884, 6.221], [2.296, 3.066, 12.677], [5.426, 3.787, 10.006], [9.495, 9.501, 8.638], [7.973, 9.884, 5.097], [5.726, 4.216, 5.498], [7.394, 2.097, 5.365], [3.8, 10.243, 7.326], [0.598, 7.419, 11.797], [7.485, 3.846, 7.414], [7.324, 5.679, 9.264], [7.238, 3.66, 5.801], [0.405, 1.994, 6.581], [0.744, 2.522, 10.416], [6.106, 6.117, 11.4], [1.698, 5.361, 7.568], [7.751, 7.231, 15.204], [2.68, 9.256, 7.948], [2.904, 3.828, 10.155], [3.249, 9.871, 10.88], [8.887, 1.812, 10.369], [7.784, 0.582, 7.427], [1.443, 4.853, 6.037], [3.001, 4.612, 5.526], [8.869, 4.434, 13.686], [8.394, 4.509, 5.023], [8.338, 4.94, 8.272], [3.43, 1.327, 7.221], [1.965, 6.646, 8.507], [0.536, 7.417, 8.564], [6.145, 10.346, 10.847], [4.382, 4.26, 7.825], [9.454, 4.226, 9.236], [0.031, 8.687, 7.693], [7.431, 8.528, 7.269], [2.301, 9.602, 9.504], [9.066, 6.416, 15.727], [7.747, 7.409, 13.609], [0.649, 3.451, 5.944], [0.347, 5.81, 5.234], [7.173, 9.732, 9.707], [4.195, 2.248, 6.134], [9.213, 5.822, 5.549], [9.158, 5.789, 7.176], [7.5, 3.52, 13.933], [9.852, 1.128, 5.701], [3.791, 6.702, 17.29], [3.538, 8.082, 16.391], [8.248, 0.815, 5.873], [3.086, 7.684, 7.888], [8.273, 8.459, 5.854], [10.147, 2.132, 7.976], [1.778, 6.316, 11.514], [4.097, 3.418, 9.187], [3.798, 1.894, 8.693], [7.691, 2.322, 11.382], [2.393, 0.452, 11.678], [4.676, 2.251, 15.464], [9.071, 1.006, 21.398], [5.147, 9.843, 22.099], [4.369, 9.104, 17.33], [3.873, 2.7, 23.296], [5.346, 6.164, 21.786], [7.185, 6.912, 20.755], [9.407, 7.962, 20.929], [3.747, 4.357, 19.205], [7.86, 9.653, 18.988], [1.154, 5.615, 15.302], [2.315, 6.397, 19.658], [2.766, 7.726, 23.043], [7.635, 2.658, 18.621], [0.979, 4.376, 21.603], [5.24, 2.63, 21.756], [7.7, 0.964, 22.934], [0.309, 6.373, 21.586], [3.428, 8.587, 11.81], [10.109, 8.12, 18.081], [0.925, 9.702, 17.93], [2.526, 4.379, 22.906], [3.327, 9.681, 23.491], [8.88, 3.806, 21.139], [-0.15, 10.329, 19.493], [-0.092, 2.574, 21.863], [3.83, 0.588, 19.175], [5.946, 8.112, 22.588], [6.795, 5.951, 23.284], [3.733, 4.284, 21.261], [6.261, 4.349, 21.379], [7.644, 3.032, 15.49], [8.66, 9.485, 22.897], [1.072, 8.321, 22.133], [8.914, 4.114, 19.114], [7.768, 5.596, 18.291], [8.751, 0.947, 18.589], [5.96, 5.953, 17.532], [7.922, 7.585, 22.458], [6.378, 6.389, 15.663], [9.069, 2.633, 23.416], [3.841, 8.048, 14.847], [1.396, 2.709, 23.468], [1.497, 6.135, 23.347], [1.05, 0.718, 21.928], [4.952, 9.516, 19.929], [8.404, 7.462, 19.137], [1.927, 8.424, 16.582], [4.949, 6.022, 19.571], [10.158, 9.814, 21.335], [3.8, 7.754, 21.385], [10.04, 4.228, 17.355], [6.053, 2.391, 16.752], [6.084, 0.02, 23.674], [10.053, 4.558, 15.324], [2.408, 9.306, 19.259], [5.176, 4.099, 17.637], [6.46, 7.741, 18.279], [6.445, 9.606, 17.489], [0.916, 2.519, 17.459], [2.186, 3.96, 18.07], [7.833, 4.277, 22.782], [7.515, 8.735, 15.906], [6.364, 0.902, 21.37], [9.94, 5.879, 19.692], [4.354, 2.506, 19.665], [6.594, 2.716, 23.264], [9.225, 6.01, 22.794], [3.75, 0.904, 21.42], [3.952, 5.992, 23.305], [3.817, 7.826, 19.325], [2.626, 1.1, 23.067], [5.316, 0.842, 17.902], [6.112, 4.131, 13.532], [8.824, 0.319, 14.813], [7.54, 0.735, 16.876], [2.232, 0.995, 17.9], [0.672, 2.768, 15.493], [0.233, 9.966, 11.314], [5.246, 7.63, 12.886], [0.31, 10.079, 13.716], [3.803, 4.294, 14.152], [10.197, 0.702, 17.116], [8.907, 6.121, 11.93], [10.264, 2.475, 19.264], [1.019, 6.215, 17.722], [2.198, 1.103, 13.988], [7.96, 2.145, 12.988], [6.35, 9.582, 12.216], [1.431, 7.854, 14.08]]}, "run_times": ["melt and quench of 2 cells with the learned potential PET-MAD, 64 runs (161 atoms): 2,054 to 5,359 s each on 4 vCPUs (AMD EPYC, Intel Xeon).", "r²SCAN relaxation, 128 runs (161 atoms): 134 to 1,491 s each on 16 vCPUs (AMD EPYC, Intel Xeon).", "HSE06 single point, 4 runs (161 atoms): 350 to 534 s each on 16 vCPUs (AMD EPYC)."]}